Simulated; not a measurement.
{"title": "Selective deposition: binding and first reactions of Hacac [acetylacetone (enol)] on bare C54-TiSi₂(001)", "notation": "A star marks what is bound to the surface. acac is acetylacetonato.", "series": [{"series": "Selective deposition: Hacac [acetylacetone (enol)] on each surface", "what_changes": "the surface"}, {"series": "Selective deposition: each inhibitor on bare C54-TiSi₂(001)", "what_changes": "the inhibitor"}], "method": {"slab": "The slab was cut from the bulk crystal, with 4 atomic layers. The lowest 2 are held at the bulk's places. For this record DFT relaxed all but the 48 held atoms of the slab's 96 (Ti₃₂Si₆₄), in a periodic cell of 12.55 by 12.62 Å at 98° (1.57 nm²) that is 27.5 Å high.", "dft": "Plane-wave PAW DFT, with a cutoff of 540 eV (around which the plane waves fade out), a 3×3 mesh of k-points centred on Γ, Gaussian smearing of 0.2 eV and a dipole correction. Each gas is one molecule in a box, at the same cutoff. Structures were converged on r²SCAN+rVV10's own forces, to 0.03 eV/Å unless a doubt says otherwise, by our optimiser, in which a learned potential only chooses the next point. Each energy is then a single point with a search for lower electronic states, magnetic ones included. The values in optB88-vdW, rev-vdW-DF2 and RPBE are such single points on r²SCAN+rVV10's structures, and not those methods' own minima or saddles. RPBE has no dispersion term, so can put a state that dispersion binds, as it does a large adsorbed molecule, far too high. The values on a finer k-mesh are single points on the same structures.", "search_for_poses": "Poses of the whole molecule were proposed by the learned potential PET-MAD-S 1.6.0 and another learned potential, from 240 starts and by brief heating. DFT relaxed 6 of the lowest. The bound state is the lowest that stayed whole, of those and of the reactions' own starts, and a lower one may exist.", "search_for_reactions": "The sorts of reaction were chosen by rule, from the molecule's groups and the face's sites. Each was searched with the potential PET-MAD (PET-MAD-S 1.6, learned from r²SCAN without spin), with D3(BJ) added, from many docked starts at a few sites of each kind and from the lowest poses, by climbing from half-made bonds and by driving them. DFT followed the likeliest paths of the likeliest sorts, going by their tops and by how firmly their products are held. A product is its own path's, and a lower one may lie at another site. A saddle has a negative curvature in DFT, and was followed down on both sides. No barrier was searched for between the gas, the bound state and a path's own start. A lower path, or another reaction altogether, may exist.", "warnings": "The optimiser's points go through the program's interface for dynamics, which can warn of a trajectory's energy whenever the search jumps to an unrelated structure. A real change of electronic state at a given structure shows against its single point, and is then listed as a doubt.", "states": "All of these are r²SCAN+rVV10's, unless a key names another method. An atom's number is its place in the cell, and a bonded neighbour is any atom within about 1.3 times the sum of the covalent radii, which at a saddle can be a mere contact. Energies count from the surface before the step, with any arriving gas far away. An imaginary wavenumber is from DFT's curvature along a direction that the optimiser's model gave, so its size is a lower limit. Atoms' moments are Hirshfeld's. Where a molecule has no bound empty level, its LUMO is a state of its box. A d band's centre is taken from 10 eV below the Fermi level to 5 eV above. The dipole is the whole cell's, and is positive where its positive end is on top. Lists of vibrations hold the other atoms still, and so can give a smaller imaginary one. Positions are those of the molecule and the atoms that hold it, with the vacuum along +z."}, "known_errors": ["This method's transition states missed our check against measurements: r²SCAN+rVV10 put 18 of 19, mostly of small molecules on silicon and metals, lower against the gas than experiments do, and was off by 0.38 eV on average (76% of their mean size, or 3.7 decades in a rate at 250 °C), and rev-vdW-DF2 by 0.30 eV (59%). A second check judged r²SCAN+rVV10's mean errors by pass marks that we fixed beforehand. Its measurements are mostly of small molecules, and its desorptions mostly of weakly bound ones, near 200 K. The 55 free-energy barriers to desorption from metals were 22% off, mostly too high, which passes, but is no better than guessing one value for all (rev-vdW-DF2 was 30% off, mostly too low, and misses). Without Au and Ag r²SCAN+rVV10's error is 32%, which would miss. The 31 on bare oxides and graphite were 18% off, which passes (rev-vdW-DF2 was 29% off, and misses). The 20 prefactors of desorption were 1.5 decades off, mostly too high, which only just passes, but is no better than guessing one value for all. The 16 free-energy barriers to a first reaction on metals were 26% off, mostly too low, which misses (rev-vdW-DF2 was 26% off, mostly too low, and misses). The 14 free-energy barriers to a layer's decomposition on metals were 51% off, mostly too high, which misses, and is no better than guessing one value for all (rev-vdW-DF2 was 50% off, and misses). The worst was four times too high, in a perfect layer that left its fragments no free site, and 3 more layers gave no value. The 10 chances that a precursor reacts at a collision were 4.2 decades off, too high in 8, which misses, and is no better than guessing one value for all (rev-vdW-DF2 was 4.0 decades off, too high in 8, and misses). About half of those references are our estimates from the dose that saturates a face, whereas the calculation is for its best site. The 12 chances that H₂ or CH₄ reacts at a collision with a metal were 1.6 decades off, too high in 12, which passes (rev-vdW-DF2 was 1.0 decades off, too high in 10, and passes). The 43 full layers' densities were 27% off, which misses. On metals the outcome was right for 42 of 43 molecules that react on heating, and 18 of 27 that leave whole, which misses. Another 5 of its slowest cases hadn't ended. No rate was checked for a precursor of Mo, Ru or Hf, on a native oxide, or for any precursor on a layer.", "In r²SCAN+rVV10, 39 bound states moved by 0.02 eV on average (1% of the binding), and by 0.2 eV at most. The tops of 34 fastest reactions moved by 0.11 eV (11% of the barrier): four were lower by 0.1 to 0.5 eV, and three were higher, the worst by 0.8 and 1.2 eV. Once a slower reaction's top fell by 0.5 eV, which made it the fastest. Both searches share their potentials and their rules for sites, so they can miss the same path.", "Outside the rates, energies are electronic ones, extrapolated to no smearing, with no zero-point, thermal or entropy terms and no spin–orbit coupling. They hold for this slab and coverage, and the slab's size wasn't varied for this case.", "The face is one ideal slab, without steps, defects or impurities other than any that its description names, and it carries one such molecule in each cell.", "These are calculated steps on ideal slabs, and no forecast of whether or where a film grows, even where the methods agree. A rule that we built on such steps called 22 of 50 published cases of selective deposition rightly (44%), where always saying “no selectivity” gets 25.", "The TiSi₂(001) slab isn't in its lowest form. The values here count from the slab as it was prepared, unless they say otherwise. We didn't test whether a state has taken a lower form."], "binding": {"value": {"quantity": "adsorption energy, which is negative where it binds. With its sign turned it's the barrier to desorption, if none lies in the way of adsorption", "eV": {"r²SCAN+rVV10": -2.45, "optB88-vdW": -2.38, "rev-vdW-DF2": -2.29, "RPBE": -0.76, "r²SCAN+rVV10 on a finer k-mesh": -2.44}, "agreement": "The slab's 3 methods with dispersion agree on the sign, and span 0.16 eV, or 7% of r²SCAN+rVV10's value. RPBE, without dispersion, has the same sign as r²SCAN+rVV10."}, "relaxed_poses_above_the_lowest_in_r²SCAN+rVV10_eV": "0.00, 0.02, 0.20, 0.26, 0.38, 0.70. These are the relaxations' own energies, before any search for a lower magnetic state.", "held_by": "2 bonds between its O and the face's Ti and 1 bond between its C and the face's Si", "shortest_distances_Å": {"its O to the face's Ti": 1.9, "its C to the face's Si": 2.05}, "its_most_stretched_bond": "C–O, by 14%", "states": {"the surface alone": {"bonded_neighbours_Å": {"Ti76": "8 Si at 2.51 to 2.85", "Ti79": "8 Si at 2.51 to 2.86"}, "bader_charges_e": {"Ti76": 1.23, "Ti79": 1.23}, "work_function_eV": 3.84, "d_band_centres_from_the_fermi_level_eV": {"Ti76": 0.67, "Ti79": 0.67}, "dipole_e_Å": 0.05}, "the free molecule": {"bonded_neighbours_Å": {"O99": "C98 1.25", "O103": "H111 1.03, C101 1.32"}, "bader_charges_e": {"O99": -1.2, "O103": -1.2}, "homo_lumo_gap_eV": {"r²SCAN+rVV10": 4.08}}, "the bound molecule": {"bonded_neighbours_Å": {"Ti76": "O103 2.10, 8 Si at 2.58 to 2.96", "Ti79": "O99 1.90, 8 Si at 2.62 to 2.95", "O99": "C98 1.32, Ti79 1.90", "O103": "H111 0.97, C101 1.50, Ti76 2.10"}, "bader_charges_e": {"Ti76": 1.35, "Ti79": 1.45, "O99": -1.24, "O103": -1.16, "sum over the atoms from the gas": -1.27}, "work_function_eV": 3.37, "dipole_e_Å": 0.45}}, "vibrations": {"method": "r²SCAN+rVV10, harmonic, with imaginary wavenumbers written as negative", "moving_atoms": "C5H8O2Si", "zero_point_energy_less_the_reactants_eV": 0.0, "wavenumbers_per_cm": [3715, 3123, 3093, 3091, 3064, 3039, 2992, 2973, 1622, 1472, 1463, 1460, 1453, 1385, 1375, 1362, 1256, 1192, 1162, 1061, 1040, 1034, 1022, 981, 912, 788, 728, 613, 601, 543, 501, 435, 396, 391, 337, 318, 285, 282, 253, 211, 194, 176, 163, 139, 120, 101, 84, 44]}, "positions_Å": "Ti76 5.90 8.67 12.48; Ti79 1.26 6.95 12.54; Si92 3.14 9.22 12.64; C97 2.40 5.39 15.93; C98 2.51 6.65 15.13; O99 1.44 6.96 14.42; C100 3.63 7.41 15.10; C101 3.76 8.79 14.55; C102 3.20 9.83 15.50; O103 5.23 9.01 14.44; H104 3.31 5.19 16.49; H105 2.19 4.55 15.26; H106 1.56 5.47 16.62; H107 4.46 7.07 15.71; H108 3.39 10.84 15.14; H109 2.13 9.68 15.60; H110 3.65 9.73 16.50; H111 5.68 8.73 15.24"}, "reactions": [{"sort": "scission of its O–H bond", "equation": "Hacac → acac* + H*, by O–H scission", "reacting_bonds": {"where_the_path's_search_began": "with the molecule's H brought to a Si atom bonded to two Si and four Ti, and its O to a Si atom bonded to two Si and four Ti", "bonds_to_break": ["O103–H111"], "pairs_that_the_search_drew_together": ["H111–Si86", "O103–Si89"]}, "outcome": "One saddle was found on the path. The product has a lower form, which a learned potential found and DFT relaxed, and the way to it wasn't calculated. The reaction energy is that form's.", "doubts": ["Some of these results are doubtful; see the notes after them."], "values": [{"quantity": "barrier, from the bound molecule to the highest saddle", "eV": {"r²SCAN+rVV10": 0.89, "optB88-vdW": 0.92, "rev-vdW-DF2": 0.86, "RPBE": 0.94, "r²SCAN+rVV10 on a finer k-mesh": 0.9}, "agreement": "The slab's 3 methods with dispersion span 0.06 eV, or 7% of r²SCAN+rVV10's value."}, {"quantity": "energy of the highest saddle, from the reactants apart", "eV": {"r²SCAN+rVV10": -1.56, "optB88-vdW": -1.46, "rev-vdW-DF2": -1.43, "RPBE": 0.19, "r²SCAN+rVV10 on a finer k-mesh": -1.55}, "agreement": "The slab's 3 methods with dispersion agree on the sign, and span 0.13 eV, or 8% of r²SCAN+rVV10's value. RPBE, without dispersion, has the opposite sign to r²SCAN+rVV10."}, {"quantity": "reaction energy with all the products on the surface, from the reactants apart", "eV": {"r²SCAN+rVV10": -3.01, "optB88-vdW": -2.95, "rev-vdW-DF2": -2.87, "RPBE": -1.3, "r²SCAN+rVV10 on a finer k-mesh": -3.01}, "agreement": "The slab's 3 methods with dispersion agree on the sign, and span 0.14 eV, or 5% of r²SCAN+rVV10's value. RPBE, without dispersion, has the same sign as r²SCAN+rVV10."}], "notes": ["In optB88-vdW the atoms' moments differ much from r²SCAN+rVV10's in the saddle.", "In rev-vdW-DF2 the atoms' moments differ much from r²SCAN+rVV10's in the saddle.", "In RPBE the atoms' moments differ much from r²SCAN+rVV10's in the saddle."], "states": [{"state": "the path's start", "is": "a minimum", "energy_eV": -2.06, "lengths_Å": {"O103–H111": 0.97, "H111–Si86": 2.74, "O103–Si89": 3.42}, "bonded_neighbours_Å": {"Si86": "Si64 2.42, Si90 2.61, Si96 2.68, Ti80 2.59, Ti54 2.59, Ti78 2.75, Ti73 2.88", "Si89": "Si65 2.42, Si85 2.52, Si83 2.79, Ti54 2.58, Ti75 2.61, Ti73 2.76, Ti78 2.85", "O103": "H111 0.97, C101 1.40, Ti73 2.23", "H111": "O103 0.97"}, "bader_charges_e": {"Si86": -0.72, "Si89": -0.66, "O103": -1.2, "H111": 0.59, "sum over the atoms from the gas": -1.51}, "work_function_eV": 3.3, "dipole_e_Å": 0.51, "other_bonds_since_the_reactants": "Ti73–O99, Ti73–O103, Si81–C98 and Si93–O99 formed, and Si81–Si93 parted"}, {"state": "the saddle", "is": "a saddle", "energy_eV": -1.56, "lengths_Å": {"O103–H111": 1.3, "H111–Si86": 1.76, "O103–Si89": 3.4}, "imaginary_wavenumber_per_cm": 1314, "bonded_neighbours_Å": {"Si86": "H111 1.76, Si64 2.51, Si96 2.59, Si90 2.84, Ti54 2.63, Ti80 2.68, Ti78 2.76, Ti73 2.89", "Si89": "Si65 2.41, Si85 2.57, Si83 2.82, Ti54 2.53, Ti75 2.61, Ti73 2.77, Ti78 2.84", "O103": "C101 1.35, Ti73 2.08", "H111": "Si86 1.76"}, "bader_charges_e": {"Si86": -0.46, "Si89": -0.6, "O103": -1.18, "H111": 0.07, "sum over the atoms from the gas": -1.95}, "moments_muB": {"cell": 2.05, "Si86": 0.03, "Si89": 0.01, "O103": 0.0, "H111": 0.0}, "work_function_eV": 3.62, "dipole_e_Å": 0.23, "other_bonds_since_the_reactants": "Ti73–O99, Ti73–O103, Ti77–H104, Si81–C98, Si88–Si90 and Si93–O99 formed, and Si81–Si93 parted"}, {"state": "the path's end", "is": "a minimum", "energy_eV": -2.91, "lengths_Å": {"O103–H111": 2.83, "H111–Si86": 1.68, "O103–Si89": 3.32}, "bonded_neighbours_Å": {"Si86": "H111 1.68, Si64 2.52, Si96 2.59, Si90 2.71, Ti80 2.59, Ti54 2.62, Ti78 2.63, Ti73 2.98", "Si89": "Si65 2.39, Si85 2.53, Si83 2.77, Ti54 2.55, Ti75 2.57, Ti73 2.77, Ti78 2.85", "O103": "C101 1.33, Ti73 1.90", "H111": "Si86 1.68, Ti78 1.93"}, "bader_charges_e": {"Si86": 0.01, "Si89": -0.56, "O103": -1.21, "H111": -0.67, "sum over the atoms from the gas": -2.72}, "work_function_eV": 3.75, "dipole_e_Å": 0.12, "other_bonds_since_the_reactants": "Ti73–O99, Ti73–O103, Ti78–H111, Si81–C98 and Si93–O99 formed"}, {"state": "the settled product", "bonded_neighbours_Å": {"Si86": "H111 1.68, Si64 2.53, Si96 2.61, Si90 2.73, Ti54 2.60, Ti80 2.61, Ti78 2.64, Ti73 2.90", "Si89": "Si65 2.38, Si85 2.60, Si83 2.72, Ti54 2.55, Ti75 2.57, Ti78 2.79, Ti73 2.80", "O103": "C101 1.32, Ti73 1.84", "H111": "Si86 1.68, Ti78 1.96"}, "bader_charges_e": {"Si86": -0.06, "Si89": -0.58, "O103": -1.24, "H111": -0.68}, "work_function_eV": 3.65, "dipole_e_Å": 0.21}], "vibrations_at_its_top": {"method": "r²SCAN+rVV10, harmonic, with imaginary wavenumbers written as negative", "moving_atoms": "C5H8O2Si3Ti", "zero_point_energy_less_the_reactants_eV": -0.17, "wavenumbers_per_cm": [3160, 3124, 3100, 3062, 3020, 3002, 2841, 1649, 1524, 1472, 1458, 1422, 1391, 1352, 1343, 1215, 1180, 1067, 1062, 1037, 1028, 1022, 945, 901, 802, 772, 763, 700, 615, 572, 528, 491, 412, 400, 386, 368, 343, 319, 289, 272, 258, 241, 233, 210, 208, 206, 197, 185, 176, 169, 161, 140, 125, 106, 78, 61, -1318]}, "positions_Å": {"the saddle": "Ti54 10.77 1.55 10.32; Si65 9.90 4.16 10.25; Ti73 12.92 2.41 12.61; Ti75 9.37 5.44 12.39; Ti77 17.55 3.93 12.32; Ti78 8.49 0.74 12.36; Si81 15.78 1.71 12.56; Si83 12.12 5.07 12.43; Si85 7.66 3.17 12.37; Si86 11.18 0.11 12.48; Si89 10.23 2.98 12.33; Si93 14.72 4.56 12.48; C97 16.55 3.30 14.94; C98 15.34 2.61 14.33; O99 14.37 3.61 13.92; C100 14.75 1.67 15.31; C101 13.46 1.32 15.40; C102 12.91 0.37 16.41; O103 12.52 1.81 14.56; H104 16.90 4.17 14.35; H105 17.37 2.61 15.11; H106 16.28 3.77 15.90; H107 15.45 1.22 16.02; H108 12.42 -0.47 15.91; H109 13.69 -0.02 17.07; H110 12.14 0.87 17.02; H111 11.83 0.94 13.90", "the settled product": "Ti54 10.76 1.55 10.34; Si65 9.87 4.19 10.24; Ti73 12.91 2.36 12.48; Ti75 9.38 5.50 12.38; Ti77 17.49 3.94 12.50; Ti78 8.57 0.80 12.44; Si81 15.79 1.68 12.63; Si83 12.17 4.94 12.38; Si85 7.61 3.24 12.37; Si86 11.12 0.08 12.46; Si89 10.20 3.07 12.31; Si93 14.78 4.53 12.51; C97 17.34 2.73 15.01; C98 15.94 2.71 14.39; O99 15.76 4.11 13.92; C100 15.02 2.30 15.48; C101 13.68 2.16 15.43; C102 12.83 1.74 16.58; O103 13.01 2.39 14.32; H104 18.16 3.14 14.39; H105 17.67 1.72 15.26; H106 17.32 3.35 15.91; H107 15.49 2.07 16.44; H108 12.26 0.84 16.31; H109 13.43 1.53 17.47; H110 12.11 2.52 16.81; H111 10.10 0.65 13.66"}, "notes_on_the_results": {"doubts": ["By the path's start, Si81–Si93 parted too. The energies include that."]}}, {"sort": "scission of one of its C–H bonds", "equation": "Hacac → C₅H₇O₂* + H*, by C–H scission", "reacting_bonds": {"where_the_path's_search_began": "at a C bonded to one C and three H, with the molecule's H brought to a Si atom bonded to two Si and four Ti, and its C to a Ti atom bonded to eight Si and two Ti", "bonds_to_break": ["C97–H104"], "pairs_that_the_search_drew_together": ["H104–Si86", "C97–Ti80"]}, "outcome": "One saddle was found on the path. DFT relaxed another start to a lower form of the product than the path's end, and that gives the reaction energy. No way to it was joined.", "values": [{"quantity": "barrier, from the bound molecule to the highest saddle", "eV": {"r²SCAN+rVV10": 1.5, "optB88-vdW": 1.5, "rev-vdW-DF2": 1.45, "RPBE": 1.52, "r²SCAN+rVV10 on a finer k-mesh": 1.5}, "agreement": "The slab's 3 methods with dispersion span 0.05 eV, or 3% of r²SCAN+rVV10's value."}, {"quantity": "energy of the highest saddle, from the reactants apart", "eV": {"r²SCAN+rVV10": -0.95, "optB88-vdW": -0.88, "rev-vdW-DF2": -0.84, "RPBE": 0.76, "r²SCAN+rVV10 on a finer k-mesh": -0.94}, "agreement": "The slab's 3 methods with dispersion agree on the sign, and span 0.11 eV, or 12% of r²SCAN+rVV10's value. RPBE, without dispersion, has the opposite sign to r²SCAN+rVV10."}, {"quantity": "reaction energy with all the products on the surface, from the reactants apart", "eV": {"r²SCAN+rVV10": -1.61, "optB88-vdW": -1.54, "rev-vdW-DF2": -1.48, "RPBE": 0.15, "r²SCAN+rVV10 on a finer k-mesh": -1.6}, "agreement": "The slab's 3 methods with dispersion agree on the sign, and span 0.13 eV, or 8% of r²SCAN+rVV10's value. RPBE, without dispersion, has the opposite sign to r²SCAN+rVV10."}], "states": [{"state": "the saddle", "is": "a saddle", "energy_eV": -0.95, "lengths_Å": {"C97–H104": 1.53, "H104–Si86": 1.82, "C97–Ti80": 2.46}, "imaginary_wavenumber_per_cm": 831, "bonded_neighbours_Å": {"Ti80": "H104 1.83, C97 2.46, Si64 2.56, Si71 2.56, Si86 2.63, Si88 2.70, Si84 2.82, Si95 2.83, Si90 2.84", "Si86": "H104 1.82, Si64 2.46, Si90 2.59, Si96 2.87, Ti54 2.63, Ti80 2.63, Ti78 2.78, Ti73 2.79", "C97": "H106 1.09, H105 1.10, C98 1.41, Ti80 2.46", "H104": "Si86 1.82, Ti80 1.83"}, "bader_charges_e": {"Ti80": 1.29, "Si86": -0.35, "C97": -0.16, "H104": -0.29, "sum over the atoms from the gas": -1.23}, "work_function_eV": 3.44, "dipole_e_Å": 0.39, "other_bonds_since_the_reactants": "Ti76–O103 and Si84–O99 formed, and Si84–Si96 parted"}, {"state": "the products together on the surface", "bonded_neighbours_Å": {"Ti80": "C97 2.43, 8 Si at 2.56 to 2.88", "Si86": "H104 1.69, Si64 2.55, Si96 2.57, Si90 2.67, Ti54 2.59, Ti78 2.64, Ti80 2.64, Ti73 2.91", "C97": "H106 1.08, H105 1.08, C98 1.38, Ti80 2.43", "H104": "Si86 1.69, Ti78 2.00"}, "bader_charges_e": {"Ti80": 1.31, "Si86": -0.08, "C97": -0.23, "H104": -0.68}, "work_function_eV": 3.41, "dipole_e_Å": 0.41}], "notes_on_the_results": {"doubts": ["By the path's end, Si84–Si96 parted too. The energies include that."]}}], "rates": {"about": "Rates are by transition-state theory, from each named method's energies on r²SCAN+rVV10's structures, with a value for each temperature. The spread is the range of the methods' logarithms. rev-vdW-DF2 and optB88-vdW are close kin, so their agreement shows little. Gases are ideal, with their translation, rigid rotation, symmetry number and spin. Calculated vibrations are r²SCAN+rVV10's harmonic ones, of the whole molecule and of the surface's light atoms that it engages. A small imaginary one counts as real, and any under 50 cm⁻¹ is raised to that. Estimated vibrations come from a rule of ours, which turns a gas's rigid motions into soft vibrations and is fitted to calculated ones, so their prefactors are only typical ones. On 919 calculated states, most of them outside that fit, it misses the free energy's thermal part by 12% on average (about 13-fold in a rate at 280 °C), and by far more with bulky ligands, so it's shifted to match a like calculated state where there is one. Every site is taken to cover 0.2 nm², to match the calculated one, to ignore its neighbours and to trap each molecule that strikes it while it's empty. Desorption follows from that by detailed balance. “At once” marks a constant over kT/h, about 10¹³ s⁻¹, where this theory fails and no spread is given. A reaction's rate is how fast an unreacted site is converted for good, if that were its only reaction. A product can fall back until its by-product leaves, or until a further step uses it up, which is assumed to take a second. Only the time that a site spends unreacted is counted, so a rate can exceed that step's. An H atom that splits off an arriving molecule on a metal is assumed not to return. The rate includes the wait for a molecule, so it can't exceed the collisions, and methods that all reach that limit may still differ on the barrier. Tunnelling, other conformers and a weakly bound molecule's free gliding are left out, so the spread isn't the whole error. These are single steps on an ideal face, and not rates of growth.", "celsius": [150, 250, 350, 450], "gas_pressure_Pa": 10, "log10_collisions_with_a_site_per_second": [4.4, 4.4, 4.3, 4.3], "the_whole_molecule": {"vibrations": "calculated", "entropy_of_adsorption_J_per_mol_K_at_250_C_and_1_bar": -204, "desorption": {"log10_prefactor_per_second_at_250_C": 18.8, "arrhenius_activation_energy_eV_at_250_C": {"r²SCAN+rVV10": 2.37, "rev-vdW-DF2": 2.22, "optB88-vdW": 2.3}, "log10_rate_constant_per_second": {"r²SCAN+rVV10": [-9.5, -4.0, -0.4, 2.2], "rev-vdW-DF2": [-7.6, -2.5, 0.9, 3.3], "optB88-vdW": [-8.6, -3.3, 0.2, 2.7], "spread": [1.9, 1.5, 1.3, 1.1]}}, "log10_share_of_sites_taken_if_it_did_not_react": {"r²SCAN+rVV10": [0.0, 0.0, 0.0, 0.0], "rev-vdW-DF2": [0.0, 0.0, 0.0, 0.0], "optB88-vdW": [0.0, 0.0, 0.0, 0.0], "spread": [0.0, 0.0, 0.0, 0.0]}}, "reactions": [{"equation": "Hacac → acac* + H*, by O–H scission", "note": "By r²SCAN+rVV10 at 450 °C its H could return within a second, so its rate holds only if that H is carried off.", "vibrations": "calculated", "over_its_transition_state_from_the_bound_molecule": {"log10_prefactor_per_second_at_250_C": 12.0, "arrhenius_activation_energy_eV_at_250_C": {"r²SCAN+rVV10": 0.72, "rev-vdW-DF2": 0.69, "optB88-vdW": 0.75}, "log10_rate_constant_per_second": {"r²SCAN+rVV10": [3.4, 5.1, 6.2, 7.0], "rev-vdW-DF2": [3.8, 5.4, 6.4, 7.2], "optB88-vdW": [3.1, 4.8, 6.0, 6.8], "spread": [0.7, 0.6, 0.4, 0.4]}}, "log10_reverse_rate_constant_per_second": {"r²SCAN+rVV10": [-3.3, -0.1, 2.1, 3.7], "rev-vdW-DF2": [-3.1, 0.1, 2.2, 3.8], "optB88-vdW": [-3.7, -0.4, 1.8, 3.5], "spread": [0.6, 0.5, 0.4, 0.3]}, "log10_chance_that_a_colliding_molecule_reacts_before_it_leaves": {"r²SCAN+rVV10": [0.0, 0.0, 0.0, 0.0], "rev-vdW-DF2": [0.0, 0.0, 0.0, 0.0], "optB88-vdW": [0.0, 0.0, 0.0, 0.0], "spread": [0.0, 0.0, 0.0, 0.0]}, "log10_rate_per_site_per_second_if_it_were_the_only_reaction": {"r²SCAN+rVV10": [3.4, 4.3, 4.3, 4.3], "rev-vdW-DF2": [3.7, 4.3, 4.3, 4.3], "optB88-vdW": [3.1, 4.2, 4.3, 4.3], "spread": [0.6, 0.1, 0.0, 0.0]}}, {"equation": "Hacac → C₅H₇O₂* + H*, by C–H scission", "note": "By r²SCAN+rVV10 at 150 °C its H could return within a second, so its rate holds only if that H is carried off.", "vibrations": "calculated and estimated", "over_its_transition_state_from_the_bound_molecule": {"log10_prefactor_per_second_at_250_C": 12.0, "log10_rate_constant_per_second": {"r²SCAN+rVV10": [-3.8, -0.8, 1.3, 2.8], "rev-vdW-DF2": [-3.2, -0.3, 1.7, 3.1], "optB88-vdW": [-3.8, -0.8, 1.3, 2.8], "spread": [0.6, 0.5, 0.4, 0.3]}}, "log10_rate_per_site_per_second_if_it_were_the_only_reaction": {"r²SCAN+rVV10": [-3.8, -0.8, 1.3, 2.8], "rev-vdW-DF2": [-3.2, -0.3, 1.7, 3.0], "optB88-vdW": [-3.8, -0.8, 1.3, 2.8], "spread": [0.6, 0.5, 0.4, 0.2]}}]}, "notes_on_the_results": {"doubts": ["This four-layer slab takes a slight (2×1) distortion, which is calculated and not a measured one."]}, "run_times": ["placing of the adsorbate's starts, by geometry alone: 6 s on 4 vCPUs (AMD EPYC).", "relaxations with a learned potential, and not DFT, 2 runs (111 atoms): 1 to 29 s each on one shared H100.", "anneals by molecular dynamics, and relaxations with a learned potential, and not DFT, 3 runs (111 atoms): 15 to 77 s each on one shared H100.", "search for poses with the learned potential PET-MAD-S 1.6.0 and D3 (111 atoms): 1,016 s on 16 vCPUs (Intel Xeon).", "r²SCAN+rVV10 relaxation, with the learned potential PET-MAD choosing the steps, 9 runs (96 to 111 atoms): 178 to 1,363 s each on 16 vCPUs (AMD EPYC, Intel Xeon).", "r²SCAN+rVV10 single point, with a search for lower electronic states, 10 runs (96 to 111 atoms): 910 to 2,218 s each on 16 vCPUs (AMD EPYC, Intel Xeon).", "r²SCAN+rVV10 relaxation of a molecule in the DFT code, with the learned potential PET-MAD choosing the steps (15 atoms): 41 s on 8 vCPUs (AMD EPYC).", "r²SCAN+rVV10 single point of a molecule in the DFT code, with a search for lower electronic states, 2 runs (15 atoms): 29 to 48 s each on 8 vCPUs (AMD EPYC).", "search for the step's paths with the learned potential PET-MAD and D3(BJ), 2 runs (111 atoms): 1,871 to 2,687 s each on 16 vCPUs (AMD EPYC, Intel Xeon).", "r²SCAN+rVV10 search for saddles and their ends in the DFT code, with the learned potential PET-MAD choosing the steps, 2 runs (111 atoms): 8,062 to 9,029 s each on 16 vCPUs (Intel Xeon).", "rev-vdW-DF2 single point, with a search for lower electronic states, 4 runs (96 to 111 atoms): 355 to 529 s each on 16 vCPUs (AMD EPYC).", "optB88-vdW single point, with a search for lower electronic states, 4 runs (96 to 111 atoms): 430 to 925 s each on 16 vCPUs (AMD EPYC, Intel Xeon).", "RPBE single point, with a search for lower electronic states, 4 runs (96 to 111 atoms): 458 to 598 s each on 16 vCPUs (AMD EPYC).", "r²SCAN+rVV10 single point, with a search for lower electronic states, 4 runs (96 to 111 atoms): 713 to 2,229 s each on 60 vCPUs (AMD EPYC).", "rev-vdW-DF2 single point of a molecule in the DFT code, with a search for lower electronic states (15 atoms): 19 s on 8 vCPUs (AMD EPYC).", "optB88-vdW single point of a molecule in the DFT code, with a search for lower electronic states (15 atoms): 19 s on 8 vCPUs (AMD EPYC).", "RPBE single point of a molecule in the DFT code, with a search for lower electronic states (15 atoms): 12 s on 8 vCPUs (AMD EPYC).", "rev-vdW-DF2 single points on 3 structures in the DFT code, with a search for lower electronic states (111 atoms): 653 s on 32 vCPUs (AMD EPYC).", "optB88-vdW single points on 3 structures in the DFT code, with a search for lower electronic states (111 atoms): 814 s on 32 vCPUs (AMD EPYC).", "RPBE single points on 3 structures in the DFT code, with a search for lower electronic states (111 atoms): 896 s on 32 vCPUs (Intel Xeon).", "r²SCAN+rVV10 single points on 3 structures in the DFT code, with a search for lower electronic states, 2 runs (111 atoms): 2,847 to 7,135 s each on 60 vCPUs (AMD EPYC).", "rev-vdW-DF2 single points on 3 structures in the DFT code, with a search for lower electronic states (111 atoms): 1,127 s on 16 vCPUs (AMD EPYC).", "optB88-vdW single points on 3 structures in the DFT code, with a search for lower electronic states (111 atoms): 1,196 s on 16 vCPUs (AMD EPYC).", "RPBE single points on 3 structures in the DFT code, with a search for lower electronic states (111 atoms): 1,931 s on 16 vCPUs (AMD EPYC).", "r²SCAN+rVV10 force constants by finite differences in the DFT code, 12 runs (96 to 111 atoms): 263 to 4,557 s each on 16 vCPUs (AMD EPYC, Intel Xeon).", "r²SCAN+rVV10 force constants by finite differences in the DFT code (15 atoms): 761 s on 8 vCPUs (Intel Xeon)."]}